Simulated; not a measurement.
{"formula": "Ti2Co2Ag", "space_group": "P4/mbm", "property": "altermagnetism and spin splitting", "method": {"name": "r²SCAN", "program": "The DFT code and BoltzTraP2 26.3.1", "known_error": "Its classing of a given order agreed with a second analysis for all 137 antiferromagnets in our tests, and r²SCAN overstated the largest splitting by 40% in the one metal that we set against photoemission (Yang et al., arXiv:2405.12575)."}, "notes": ["Those differ slightly, which adds to the error of any difference between the runs, and can by itself fail a check.", "The remaining notes are on the crystal's structure and ground state.", "r²SCAN puts the magnetic metals Cr, Fe and Co too low in energy beside many of their compounds, so one that has been made can seem unstable, most of all where that element is among its competing phases."], "caution": "The crystal's structure or ground state is in some doubt; see the notes after the results.", "values": {"is_altermagnet": true, "largest_spin_moment_within_a_sphere_μB": 0.65, "wave_type": "d", "mean_splitting_in_the_top_1_eV_of_filled_states_eV": 0.042, "mean_splitting_in_the_bottom_1_eV_of_empty_states_eV": 0.062, "largest_splitting_in_those_filled_states_eV": 0.36, "largest_spin_polarisation_of_a_current_percent": 62, "is_clearly_below_other_sorts_of_order": false, "best_other_order_less_best_altermagnet_meV_per_magnetic_atom": 2.4}, "structure": {"cell": {"a": 6.944, "c": 2.876}, "sites": [["Ti", "4g", 0.1593, 0.6593, 0], ["Co", "4h", 0.3658, 0.8658, 0.5], ["Ag", "2b", 0, 0, 0.5]], "relaxed_in": "r²SCAN", "starting_structure": "a calculated one from the Alexandria database"}, "ground_state": {"method": "r²SCAN", "program": "dft", "energy_above_hull_meV_per_atom": 194, "magnetic_order": "antiferromagnetic"}, "notes_on_the_results": {"notes": ["In the calculated order, spins are parallel out to 2.88 Å, and opposed in all of the Co–Co pairs at 3.83 Å and in none at 3.90 Å. The real crystal's pattern can be another.", "It is an altermagnet, of d-wave type. No translation or inversion takes one spin's atoms to the other's, but a fourfold rotation does. So the two spins' bands are split, with a sign that changes across two surfaces through Γ. Of the orders that were searched, the best that isn't an altermagnet lies within 4 meV per Co of it, which is too close to rank. That compares the best order of each sort on the structure and k-points of the search's rougher runs, and so leaves out what each gains by relaxing. An order that alternates from cell to cell is no altermagnet. For each of the 5 distinct ways to double the cell, the one that is most like this order was also run, with no atom moved from this order's own relaxed structure. The lowest of those, which alternates across the (001) planes, lies within 4 meV per Co of it, which is too close to rank. Of the others, 2 couldn't be compared, since they turned into an altermagnet as the electrons converged. One more start in a doubled cell had only some of the spins alternate. Its cell and atoms were relaxed, after which its last run ends as an altermagnet, and isn't counted. The energy that is given for the best other order counts the lowest of the doubled cells too.", "The splittings leave out spin–orbit coupling, and are between each band and the same band of the other spin at its k-point. A mean splitting is over a mesh of 1,009 k-points that is skewed to keep off the planes where symmetry allows no splitting. The largest splitting found in the top 1 eV of the filled states is 0.36 eV, between −0.06 and +0.30 eV from the Fermi level, at a point near k = (0.29, 0.29, 0.4). Bands are paired in order of energy, which understates a splitting where they cross. By BoltzTraP2, at 300 K and with one relaxation time for both spins, a current is polarised by up to 62%, one way along [1 1 0] and the other way along [1 −1 0]. Here k is in the reciprocal axes of the conventional cell.", "The remaining notes are on the crystal's structure and ground state.", "DFT often gives a metal weak moments that the real one lacks, so this one's may not be real."]}, "run_times": {"this_property": ["r²SCAN single point with band energies (10 atoms, 600 k-points, bands at 504 k-points, spin-polarised): 45 s on 16 vCPUs (Intel Xeon).", "BoltzTraP2, band interpolation and Boltzmann transport for one spin (10 atoms, 8 bands, 256 irreducible k-points): 2 s on 16 vCPUs (AMD EPYC).", "r²SCAN single point (10 atoms, 320 k-points, spin-polarised): 51 s on 4 vCPUs (Intel Xeon).", "r²SCAN single point, 6 runs (20 atoms, 160 k-points, spin-polarised): 16 s to 4.1 min each on 16 vCPUs (Intel Xeon), summing to 8.6 min.", "r²SCAN single point (20 atoms, 160 k-points, spin-polarised): 5.1 min on 16 vCPUs (Intel Xeon).", "r²SCAN relaxation (20 atoms, 128 k-points, spin-polarised, 3 steps): 43 min on 4 vCPUs (Intel Xeon).", "r²SCAN single point (20 atoms, 160 k-points, spin-polarised): 1.9 min on 4 vCPUs (Intel Xeon).", "Together these used 6.9 vCPU-hours."]}}